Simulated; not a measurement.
{"material": "amorphous SiO₂/largely crystalline HfO₂ with an oxide layer of 50% Lu and 50% V", "family": "dipole layers between amorphous silica and largely crystalline hafnia", "design": {"dopant": "V", "codopant": "Lu", "share": 50}, "added_cations_1e14_per_cm2": {"Lu": 3.63, "V": 3.63}, "method": "Learned potentials made this structure. NEP89 quenched the two films, and PET-MAD relaxed them, and then, with every mass set to 25 u, melted the middle of the stack at 5000 K, held it at 3200 K for 4.5 ps, cooled it to 1400 K in 9 ps and then to 100 K, and relaxed it. r²SCAN at 500 eV (PAW, Γ point, dipole correction) then relaxed it for up to 12 steps, towards 0.12 eV/Å. Atoms tagged 0 stayed where the potentials put them, and those tagged 2 moved as one body. The undoped stacks' and crystalline oxides' values were calculated beforehand in the DFT code, with the same PAW files. A threshold shift is the vacuum step of a blank, which is the same stack with a layer of HfO₂, less this stack's.", "check_against_measurements": "This method missed its check: for six elements, differences between mean shifts were 0.32 V off, where 0.25 was allowed and predicting no change gives 0.44. That supports a large change's direction, and not its size. The other quantities are unchecked. No measured shift was compared for Lu. No measured shift was compared for V.", "limits": "There is no silicon channel, gate metal or fixed charge, and the layer was put at the interface by hand. The potentials have no explicit long-range electrostatics. PET-MAD's energies favour large dipoles more than r²SCAN's do, so it probably exaggerates differences between layers. The slab's free faces can set its gap. The melt's height is fixed by an assumed volume for each oxide, which the added thickness mostly repeats.", "note": "This is one small glass. Its step scatters from glass to glass by 0.6 to 1.2 V, depending on the layer, so only the mean of many is a prediction. A state's shares are as the DFT code divides it among the atoms, and another division would give other shares.", "zero_of_the_shifts": "The blank only adds HfO₂ to HfO₂, which should shift nothing, yet its vacuum step lies 0.26 ± 0.05 V from that of the stack with no layer, for an unknown cause. So the zero of these shifts is unsure by about that much, and those from the blank were mostly more negative than the measured ones. This layer's mean shift is negative from the blank and positive from the stack with no layer, so the calculation doesn't show which way it moves a threshold.", "threshold_shift_of_all_cells_V": {"mean": -0.132, "standard_error": 0.076, "cells": 128, "mean_from_the_stack_with_no_layer": 0.132}, "r2SCAN": {"vacuum_step_hafnia_less_silica_eV": -0.568, "slab_gap_eV": 1.991, "highest_filled_state_shares": {"O": 0.95, "Si": 0.0, "Hf": 0.04, "V": 0.0, "Lu": 0.0}, "lowest_empty_state_shares": {"O": 0.26, "Si": 0.0, "Hf": 0.02, "V": 0.71, "Lu": 0.01}, "threshold_shift_V": -0.206, "largest_force_left_eV_per_angstrom": 0.075, "dopants": {"Lu": {"effective_coordination_number": 5.22, "oxygen_bond_angstrom": 2.206, "share_of_its_oxygens_on_Si": 0.56, "share_of_its_oxygens_on_Hf": 0.39}, "V": {"effective_coordination_number": 3.87, "oxygen_bond_angstrom": 1.749, "share_of_its_oxygens_on_Si": 0.17, "share_of_its_oxygens_on_Hf": 0.61}}, "Si_O_Si_bridges": 40, "oxygens_on_one_Si": 16, "O_O_bonds": 0}, "structure_from_the_learned_potentials": {"cell_angstrom": [10.5, 10.5, 30.0], "elements": "O O O O O O Si O O O O Si O Si O O O O O O Si Si O O O Si O O Si Si O O Si O O O Si Si O O O Si O Si O Si O O O O O Si Si Si O O Si Si O Si O Si O Si O O O Si O O O Si O O O Hf O O O Hf Hf Hf O O O Hf Hf O O O O O O O O O O O Hf O O Hf O Hf O Hf O O Hf Hf O O Hf O O Hf Hf Hf O O O O O Hf Hf Hf O O O O O O Hf O O O Hf Hf O O Hf Hf O O V O O Lu O V Lu O O O O Lu O O O O Lu V O V O O O O", "tags": "100011010110110101000100011010111101001101001011100110001101101100100010121122221211212212122221111112212112212121122112222121111212211211122212111111111111111111111111", "positions_angstrom": [[2.202, 2.209, 13.863], [0.661, 9.747, 8.414], [6.392, 0.08, 6.149], [7.056, 6.276, 8.039], [8.719, 1.444, 12.245], [6.608, 4.645, 10.034], [3.548, 4.322, 8.66], [7.538, 6.726, 13.379], [1.014, 5.761, 5.791], [1.897, 9.314, 10.877], [9.072, 1.322, 18.874], [2.032, 4.522, 6.09], [2.382, 6.376, 12.108], [6.223, 9.484, 10.206], [0.21, 8.219, 6.296], [8.938, 2.148, 9.745], [8.786, 9.761, 7.138], [3.4, 5.341, 9.908], [6.623, 9.384, 8.563], [3.448, 2.837, 9.308], [7.683, 5.137, 8.97], [3.21, 10.251, 10.74], [4.848, 4.446, 7.691], [6.923, 8.059, 6.213], [3.56, 4.6, 5.438], [10.281, 6.358, 9.769], [6.424, 2.366, 12.917], [0.083, 6.417, 8.202], [0.518, 9.326, 10.002], [8.781, 2.547, 8.163], [6.747, 8.199, 11.04], [2.513, 3.734, 11.791], [3.431, 6.685, 13.286], [0.838, 8.066, 15.15], [0.452, 0.403, 6.035], [0.637, 2.018, 11.518], [10.4, 6.648, 6.592], [6.131, 1.59, 6.716], [0.764, 5.278, 10.454], [5.69, 9.317, 18.672], [1.228, 3.154, 5.641], [2.092, 2.23, 12.26], [7.602, 1.926, 7.275], [0.953, 1.858, 6.602], [10.421, 7.861, 10.299], [5.069, 4.354, 6.084], [8.736, 5.905, 10.034], [4.633, 9.472, 10.741], [7.714, 1.924, 15.168], [2.431, 1.623, 7.211], [10.278, 2.245, 7.656], [9.723, 1.418, 10.99], [7.163, 1.015, 12.346], [3.51, 1.493, 8.404], [5.62, 2.829, 5.764], [5.017, 1.381, 7.87], [3.948, 5.409, 19.38], [6.552, 2.885, 14.488], [8.871, 6.285, 6.106], [2.258, 5.151, 11.074], [9.96, 10.372, 10.598], [7.275, 6.494, 6.447], [7.118, 4.427, 14.634], [7.335, 6.045, 14.865], [2.263, 4.556, 7.702], [8.531, 4.134, 8.031], [6.741, 0.399, 10.878], [10.399, 9.663, 6.968], [6.222, 5.468, 5.692], [3.064, 0.186, 9.213], [5.961, 6.812, 15.328], [7.186, 9.444, 7.028], [7.422, 6.668, 20.959], [3.999, 10.244, 24.55], [4.125, 6.565, 20.597], [9.237, 7.948, 20.36], [9.236, 2.598, 22.548], [7.495, 7.804, 24.504], [7.501, 10.247, 24.552], [5.746, 3.845, 24.132], [5.952, 2.734, 20.464], [7.498, 1.187, 23.027], [2.69, 9.386, 18.56], [7.563, 1.435, 20.899], [3.997, 2.551, 24.499], [4.063, 0.239, 19.161], [4.002, 6.432, 23.026], [9.248, 0.068, 22.738], [5.069, 2.714, 15.132], [3.996, 4.995, 24.558], [0.4, 6.62, 20.896], [2.242, 2.591, 22.547], [0.502, 4.991, 24.562], [9.243, 7.845, 22.547], [5.75, 0.068, 22.735], [8.764, 8.679, 18.364], [7.682, 3.971, 20.331], [0.382, 9.074, 20.311], [2.034, 2.61, 20.482], [6.382, 6.786, 18.748], [2.075, 6.732, 18.931], [5.751, 9.097, 24.124], [5.744, 2.595, 22.544], [2.445, 5.91, 16.598], [7.496, 4.996, 24.562], [9.395, 2.679, 20.383], [2.244, 10.356, 15.429], [0.492, 2.549, 24.503], [9.245, 3.846, 24.137], [5.839, 8.024, 20.431], [5.75, 5.316, 22.742], [4.058, 9.27, 20.668], [7.498, 6.435, 23.032], [0.501, 6.232, 17.112], [4.929, 6.508, 12.682], [2.252, 9.094, 24.125], [0.502, 6.429, 23.03], [9.749, 7.869, 16.738], [2.079, 1.223, 19.039], [2.258, 7.84, 22.54], [7.491, 2.553, 24.505], [4.005, 7.802, 24.498], [9.25, 5.319, 22.75], [2.162, 8.253, 20.236], [3.998, 1.182, 23.025], [3.184, 2.319, 15.622], [5.245, 4.423, 19.648], [7.531, 9.208, 20.626], [0.433, 1.455, 20.983], [0.507, 7.8, 24.497], [2.659, 4.368, 19.512], [2.25, 5.313, 22.74], [9.249, 9.098, 24.13], [6.008, 9.421, 15.621], [0.488, 3.966, 20.791], [0.5, 10.24, 24.556], [0.563, 5.36, 19.282], [7.516, 0.044, 19.108], [4.003, 1.731, 20.788], [2.246, 0.065, 22.736], [0.497, 1.181, 23.029], [2.248, 3.845, 24.132], [0.756, 1.617, 16.744], [5.751, 7.844, 22.54], [2.369, 8.735, 15.094], [7.587, 0.469, 17.069], [9.104, 6.181, 19.096], [9.21, 2.376, 17.096], [10.055, 3.657, 18.533], [1.637, 0.312, 17.436], [5.961, 8.331, 13.616], [3.252, 7.968, 16.361], [7.531, 4.474, 17.788], [8.502, 6.546, 15.867], [8.708, 9.358, 15.424], [5.314, 7.767, 17.115], [2.957, 5.967, 14.636], [3.102, 1.03, 11.73], [2.551, 3.946, 16.469], [3.532, 0.968, 17.128], [6.692, 6.163, 11.491], [7.472, 5.391, 19.13], [3.474, 8.341, 13.654], [7.423, 10.419, 15.474], [6.932, 10.333, 13.459], [5.872, 1.364, 19.007], [4.137, 5.936, 17.817], [0.498, 9.59, 17.32]]}, "structure_after_r2SCAN": {"cell_angstrom": [10.5, 10.5, 30.0], "elements": "O O O O O O Si O O O O Si O Si O O O O O O Si Si O O O Si O O Si Si O O Si O O O Si Si O O O Si O Si O Si O O O O O Si Si Si O O Si Si O Si O Si O Si O O O Si O O O Si O O O Hf O O O Hf Hf Hf O O O Hf Hf O O O O O O O O O O O Hf O O Hf O Hf O Hf O O Hf Hf O O Hf O O Hf Hf Hf O O O O O Hf Hf Hf O O O O O O Hf O O O Hf Hf O O Hf Hf O O V O O Lu O V Lu O O O O Lu O O O O Lu V O V O O O O", "tags": "100011010110110101000100011010111101001101001011100110001101101100100010121122221211212212122221111112212112212121122112222121111212211211122212111111111111111111111111", "positions_angstrom": [[2.109, 2.23, 13.815], [0.661, 9.747, 8.414], [6.392, 0.08, 6.149], [7.056, 6.276, 8.039], [8.69, 1.466, 12.213], [6.608, 4.591, 9.994], [3.548, 4.322, 8.66], [7.543, 6.752, 13.248], [1.014, 5.761, 5.791], [1.883, 9.331, 10.878], [9.041, 1.236, 18.652], [2.032, 4.522, 6.09], [2.337, 6.403, 12.031], [6.212, 9.51, 10.187], [0.21, 8.219, 6.296], [8.925, 2.158, 9.736], [8.786, 9.761, 7.138], [3.387, 5.362, 9.882], [6.623, 9.384, 8.563], [3.448, 2.837, 9.308], [7.683, 5.137, 8.97], [3.198, 10.264, 10.744], [4.848, 4.446, 7.691], [6.923, 8.059, 6.213], [3.56, 4.6, 5.438], [10.269, 6.367, 9.764], [6.346, 2.407, 12.763], [0.083, 6.417, 8.202], [0.506, 9.333, 10.003], [8.781, 2.547, 8.163], [6.731, 8.24, 11.043], [2.505, 3.747, 11.749], [3.44, 6.666, 13.171], [0.816, 7.994, 14.911], [0.452, 0.403, 6.035], [0.623, 2.032, 11.47], [10.4, 6.648, 6.592], [6.131, 1.59, 6.716], [0.731, 5.26, 10.428], [5.642, 9.275, 18.468], [1.228, 3.154, 5.641], [2.066, 2.251, 12.218], [7.602, 1.926, 7.275], [0.953, 1.858, 6.602], [10.41, 7.866, 10.296], [5.069, 4.354, 6.084], [8.72, 5.922, 10.024], [4.631, 9.498, 10.762], [7.626, 1.926, 15.003], [2.431, 1.623, 7.211], [10.278, 2.245, 7.656], [9.71, 1.426, 10.971], [7.121, 1.07, 12.24], [3.51, 1.493, 8.404], [5.62, 2.829, 5.764], [5.017, 1.381, 7.87], [3.884, 5.347, 19.169], [6.467, 2.901, 14.345], [8.871, 6.285, 6.106], [2.232, 5.155, 11.032], [9.941, 10.379, 10.587], [7.275, 6.494, 6.447], [7.046, 4.436, 14.437], [7.284, 6.04, 14.705], [2.263, 4.556, 7.702], [8.531, 4.134, 8.031], [6.729, 0.455, 10.768], [10.399, 9.663, 6.968], [6.222, 5.468, 5.692], [3.064, 0.186, 9.213], [5.907, 6.807, 15.132], [7.186, 9.444, 7.028], [7.348, 6.589, 20.742], [3.935, 10.17, 24.32], [4.043, 6.506, 20.38], [9.187, 7.882, 20.137], [9.171, 2.524, 22.319], [7.431, 7.73, 24.275], [7.437, 10.173, 24.323], [5.682, 3.772, 23.903], [5.889, 2.68, 20.243], [7.434, 1.113, 22.798], [2.618, 9.338, 18.336], [7.502, 1.361, 20.667], [3.932, 2.478, 24.27], [4.014, 0.191, 18.954], [3.937, 6.358, 22.797], [9.184, -0.006, 22.509], [4.992, 2.738, 14.995], [3.931, 4.921, 24.328], [0.372, 6.552, 20.657], [2.177, 2.518, 22.318], [0.437, 4.917, 24.332], [9.179, 7.772, 22.317], [5.686, -0.005, 22.506], [8.725, 8.619, 18.151], [7.616, 3.887, 20.094], [0.338, 8.992, 20.081], [1.971, 2.544, 20.264], [6.329, 6.756, 18.545], [2.038, 6.646, 18.677], [5.686, 9.023, 23.895], [5.68, 2.521, 22.315], [2.381, 5.924, 16.46], [7.432, 4.922, 24.332], [9.328, 2.598, 20.156], [2.213, 10.308, 15.256], [0.427, 2.475, 24.273], [9.181, 3.772, 23.907], [5.79, 7.968, 20.22], [5.686, 5.242, 22.513], [3.99, 9.199, 20.444], [7.434, 6.361, 22.803], [0.417, 6.232, 16.919], [4.913, 6.478, 12.534], [2.188, 9.02, 23.895], [0.438, 6.355, 22.8], [9.694, 7.85, 16.519], [2.026, 1.167, 18.819], [2.193, 7.767, 22.311], [7.426, 2.479, 24.275], [3.941, 7.728, 24.268], [9.185, 5.245, 22.52], [2.112, 8.164, 20.017], [3.934, 1.109, 22.795], [3.115, 2.337, 15.544], [5.184, 4.375, 19.454], [7.481, 9.14, 20.407], [0.373, 1.387, 20.75], [0.442, 7.726, 24.267], [2.603, 4.305, 19.322], [2.185, 5.24, 22.51], [9.185, 9.024, 23.9], [5.964, 9.395, 15.447], [0.412, 3.892, 20.548], [0.435, 10.167, 24.326], [0.489, 5.284, 19.054], [7.458, -0.001, 18.906], [3.944, 1.663, 20.565], [2.182, -0.008, 22.506], [0.433, 1.107, 22.8], [2.183, 3.771, 23.903], [0.809, 1.603, 16.534], [5.686, 7.77, 22.311], [2.331, 8.692, 14.907], [7.548, 0.445, 16.874], [9.036, 6.104, 18.906], [9.237, 2.267, 16.856], [9.968, 3.594, 18.29], [1.624, 0.235, 17.222], [5.927, 8.358, 13.429], [3.195, 7.951, 16.198], [7.414, 4.458, 17.568], [8.439, 6.5, 15.722], [8.658, 9.337, 15.199], [5.265, 7.727, 16.925], [2.985, 5.937, 14.511], [3.089, 1.05, 11.72], [2.467, 3.959, 16.378], [3.529, 0.925, 16.949], [6.685, 6.147, 11.412], [7.398, 5.335, 18.924], [3.496, 8.323, 13.51], [7.365, 10.398, 15.286], [6.856, 10.375, 13.32], [5.816, 1.32, 18.784], [4.108, 5.884, 17.618], [0.435, 9.56, 17.078]]}, "run_times": ["melt and quench of 2 cells with the learned potential PET-MAD, 64 runs (168 atoms): 2,407 to 5,410 s each on 4 vCPUs (AMD EPYC, Intel Xeon).", "r²SCAN relaxation, 128 runs (168 atoms): 108 to 1,601 s each on 16 vCPUs (AMD EPYC, Intel Xeon).", "HSE06 single point, 4 runs (168 atoms): 664 to 1,218 s each on 16 vCPUs (AMD EPYC, Intel Xeon)."]}